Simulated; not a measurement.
{"formula": "CuAl3P2Se2", "space_group": "P-4m2", "property": "point defect", "of": {"defect": "Cu vacancy"}, "method": {"name": "r²SCAN supercell at one k-point, searched from several starting structures in PBEsol, corrected for its size, and set against HSE06's band edges", "program": "VASP 6.6.1, with our DFT code for the band edges and the permittivity, and pydefect 0.10.1 for the correction"}, "notes": ["Charges from +1 to −1 were calculated, in a supercell of 64 atoms whose images lie 11.0 Å apart. There, at one mean-value k-point, away from Γ, VASP relaxed six defect structures with PBEsol, and then, with r²SCAN, the best at each charge that the defect held. A relaxation stops, often at its first step in the second functional, once it is predicted to gain under 4 meV more in the first or 8 meV in the second, and that gain is counted. One that runs out of steps may have up to 50 meV left. The size correction (after Kumagai and Oba) uses a static permittivity of 9.1 to 9.2 by axis.", "The remaining notes are on the crystal's structure and ground state.", "r²SCAN puts Cu's and Ag's filled d levels too high, so such a compound's gap is typically 0.6 to 1.1 eV too narrow, and can close."], "structure": {"cell": {"a": 3.891, "c": 11.126}, "sites": [["Cu", "1a", 0, 0, 0], ["Al", "1d", 0, 0, 0.5], ["Al", "2f", 0.5, 0.5, 0.2558], ["P", "2g", 0, 0.5, 0.3773], ["Se", "2g", 0, 0.5, 0.8731]], "relaxed_in": "r²SCAN", "starting_structure": "a calculated one, made by putting other elements into a structure from the Materials Project or the Crystallography Open Database and relaxing it with the learned potential PET-OMat"}, "values": {"host_band_gap_eV": 1.91, "stable_charges": [0, -1], "transition_levels": [{"charges": "0/-1", "above_valence_band_eV": 0.18, "below_conduction_band_eV": 1.73, "kind": "shallow acceptor"}], "formation_energy_with_fermi_level_at_valence_band_top_eV": {"0": 0.85, "-1": 1.03}, "formation_energy_with_fermi_level_in_mid_gap_eV": 0.08, "growth_for_these_energies": {"favours_the_defect": "most", "chemical_potentials_from_elements_at_0_K_eV": {"Cu": -0.08}, "in_equilibrium_with": ["the phases into which the crystal would decompose, in its place", "solid AlP from the Materials Project", "solid CuAlSe₂ from the Materials Project", "solid CuP₂ from the Materials Project", "solid CuAl₅Se₈ (structure by analogy)"]}, "opposite_growth": {"chemical_potentials_from_elements_at_0_K_eV": {"Cu": 0.0}, "in_equilibrium_with": ["the phases into which the crystal would decompose, in its place", "elemental Cu"], "adds_to_formation_energy_eV": 0.08}}, "ground_state": {"method": "r²SCAN", "program": "our DFT code", "energy_above_hull_meV_per_atom": 6, "magnetic_order": "none"}, "notes_on_the_results": {"notes": ["Aligned by the mean electrostatic potential, HSE06's valence-band top lies 0.67 eV below r²SCAN's, and its conduction-band bottom 0.03 eV above r²SCAN's, whose gap is 1.20 eV with the supercell's settings. Unless it is said below, a deep level stays put while those edges move, so its depth changes by that edge's shift.", "The level (0/−1) is shallow: no deeper state of its hole was found by a search that began in PBEsol, and a hydrogen-like model with a calculated band mass of 1.1 free-electron masses binds it by roughly 0.18 eV.", "At a charge of −1, its 4 nearest Se (at first 2.40 Å away) move about 0.1 Å inwards.", "These energies put the crystal 6 meV per atom above its competing phases of other formulas, which is within the functional's error, so it is taken as level with them, which narrows the chemical potentials' range or fixes them.", "With the Fermi level less than 0.87 eV below the conduction-band bottom its energy is below zero, so it would form until it had pushed the Fermi level back."], "on_the_method": {"known_error": "This sort of defect wasn't checked systematically, but donors' levels deeper than 0.1 eV were 0.4 eV from measured ones on average, and anion vacancies' 0.6 eV; formation energies were 0.5 eV off for Schottky and Frenkel pairs, nearly all in halides, and a like calculation of neutral oxygen vacancies was 0.8 eV off."}}, "run_times": {"this_property": ["Our DFT code, r²SCAN single point (8 atoms, 50 k-points): 7 s on 4 vCPUs (AMD EPYC).", "Our DFT code, HSE06 single point with band energies (8 atoms, 147 k-points, bands at 3 k-points): 71 s on 16 vCPUs (AMD EPYC).", "Our DFT code, r²SCAN single point with band energies (8 atoms, 128 k-points, bands at 4 k-points): 8 s on 4 vCPUs (AMD EPYC).", "Our DFT code, r²SCAN DFPT Γ-point phonons, permittivity and Born charges with their ground state (8 atoms, 128 k-points, further k-points of its own for the field's response): 35 s on 16 vCPUs (AMD EPYC).", "pydefect, finite-size charge corrections, 5 runs: 2 s each on 4 vCPUs, summing to 10 s.", "Its runs, timed or not, include those on the perfect crystal, and any on an element, but not those behind its hull of competing phases."]}}